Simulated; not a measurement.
{"formula": "LaOSe", "space_group": "Cmce", "property": "electric field gradients and quadrupole couplings", "method": {"name": "r²SCAN", "program": "dft", "known_error": "In our tests on 74 crystals, 83 quadrupole couplings of various elements lay typically 10% from the measured ones, and within 25% four times in five, though small ones can be far off."}, "notes": ["The gradients are for atoms at rest. Vzz is the tensor's principal value of largest size. A coupling is the size of eQVzz/h, for the isotope's tabulated quadrupole moment Q (Stone, IAEA, INDC(NDS)-0833, 2021)."], "caution": "Some of these results are doubtful; see the notes after them.", "values": {"sites": {"La": {"Vzz_1e21_V_per_m2": 8.84, "asymmetry": 0.46, "Vzz_axis": "along a", "isotope": "139La", "quadrupole_coupling_size_MHz": 44.0, "highest_NQR_line_MHz": 9.23}, "O": {"Vzz_1e21_V_per_m2": 0.73, "asymmetry": 0.88, "isotope": "17O", "quadrupole_coupling_size_MHz": 0.45, "highest_NQR_line_MHz": 0.121}, "Se": {"Vzz_1e21_V_per_m2": 53.7, "asymmetry": 0.02}}}, "structure": {"cell": {"a": 13.621, "b": 6.086, "c": 6.082}, "sites": [["La", "8d", 0.1666, 0, 0], ["O", "8e", 0.25, 0.2432, 0.25], ["Se", "8f", 0, 0.1385, 0.6392]], "relaxed_in": "r²SCAN", "starting_structure": "a calculated one, made by putting other elements into a structure from the Materials Project or the Crystallography Open Database and relaxing it with the learned potential PET-OMat"}, "ground_state": {"method": "r²SCAN", "program": "dft", "energy_above_hull_meV_per_atom": 29, "magnetic_order": "none"}, "notes_on_the_results": {"notes": ["Where the asymmetry is near 1, Vzz's sign and axis say little.", "The remaining notes are on the crystal's structure and ground state.", "At its size, the gap in r²SCAN is typically 20 to 40% too narrow, by our tests, and can be under half the real one."]}, "run_times": {"this_property": ["r²SCAN single point with electric field gradients (12 atoms, 144 k-points): 16 s on 4 vCPUs (AMD EPYC)."]}}